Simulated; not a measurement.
{"formula": "Zr2Rh2Sn", "space_group": "P4/mbm", "property": "electric field gradients and quadrupole couplings", "method": {"name": "r²SCAN", "program": "dft", "known_error": "In our tests on 74 crystals, 83 quadrupole couplings of various elements lay typically 10% from the measured ones, and within 25% four times in five, though small ones can be far off."}, "notes": ["The gradients are for atoms at rest. Vzz is the tensor's principal value of largest size. A coupling is the size of eQVzz/h, for the isotope's tabulated quadrupole moment Q (Stone, IAEA, INDC(NDS)-0833, 2021).", "Spin–orbit coupling is left out, which can move the gradients at and beside Sn. In our tests it moved some heavy elements' by next to nothing, and Bi's in Bi₂Se₃ by over half."], "caution": "Some of these results are doubtful; see the notes after them.", "values": {"sites": {"Zr": {"Vzz_1e21_V_per_m2": 8.59, "asymmetry": 0.6, "Vzz_axis": "at right angles to c", "isotope": "91Zr", "quadrupole_coupling_size_MHz": 36.6, "highest_NQR_line_MHz": 10.3}, "Rh": {"Vzz_1e21_V_per_m2": 9.7, "asymmetry": 0.5}, "Sn": {"Vzz_1e21_V_per_m2": 10.8, "asymmetry": 0.0}}}, "structure": {"cell": {"a": 7.537, "c": 3.284}, "sites": [["Zr", "4g", 0.1681, 0.6681, 0], ["Rh", "4h", 0.3694, 0.8694, 0.5], ["Sn", "2b", 0, 0, 0.5]], "relaxed_in": "r²SCAN", "starting_structure": "a calculated one from the Alexandria database"}, "ground_state": {"method": "r²SCAN", "program": "dft", "energy_above_hull_meV_per_atom": 30, "magnetic_order": "none"}, "notes_on_the_results": {"notes": ["At Rh and Sn, a coarser mesh of k-points may change the gradient by up to a quarter, or by 0.04 × 10²¹ V/m² where it is small."]}, "run_times": {"this_property": ["r²SCAN single point with electric field gradients (10 atoms, 2,106 k-points): 18 s on 16 vCPUs (AMD EPYC).", "r²SCAN single point with electric field gradients (10 atoms, 980 k-points): 31 s on 4 vCPUs (AMD EPYC).", "Together these used 6.9 vCPU-minutes."]}}